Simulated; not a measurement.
{"formula": "Be2GeSiN4", "space_group": "I-4", "property": "surface energy and band edges", "of": {"face": "(1 0 1)", "terminations": ["half a plane of Be, with N at 0.46 Å and Ge at 0.92 Å beneath it as cut", "half a plane of Be, with N at 0.52 Å beneath it as cut"]}, "method": {"name": "r²SCAN on a slab", "program": "dft"}, "notes": ["The cut leaves half of one plane on each side, and a face that ends in a whole plane can have very different values.", "The cut breaks 15.8 Be–N (1.76 to 1.78 Å) and 5.3 Ge–N (1.85 Å) bonds per nm², for the two new faces together.", "The slab's two sides differ, so its energy and stress are their means, and any pair of numbers is in the order of the terminations.", "The slab is bare and stoichiometric. A learned potential (PET-OMat) chose its cut.", "The remaining notes are on the crystal's structure and ground state.", "The gap in r²SCAN is typically 20 to 30% too narrow, by our tests."], "caution": "Some of these results are doubtful; see the notes after them.", "structure": {"cell": {"a": 4.115, "c": 8.267}, "sites": [["Be", "2a", 0, 0, 0], ["Be", "2c", 0, 0.5, 0.25], ["Ge", "2b", 0, 0, 0.5], ["Si", "2d", 0, 0.5, 0.75], ["N", "8g", 0.2377, 0.2441, 0.8704]], "relaxed_in": "r²SCAN", "starting_structure": "a calculated one from the Open Quantum Materials Database", "slab": {"atoms": 80, "thickness_A": 18.4, "surface_cell": {"a": 5.05, "b": 7.71, "gamma": 102.8}}}, "values": {"mean_surface_energy_J_per_m2": null, "ionisation_energy_eV": null, "electron_affinity_eV": null}, "ground_state": {"method": "r²SCAN", "program": "dft", "energy_above_hull_meV_per_atom": 7, "magnetic_order": "none"}, "notes_on_the_results": {"notes": ["As cut, the slab has an electric field inside, from a polar cut or from charge that passes between its sides, and it wasn't relaxed. Another termination of this face needn't have one. Such a field tilts a slab's levels, and makes its energy depend on its thickness. So its figures are unreliable, and none is given as a value."], "on_the_method": {"known_error": "None applies, since it gives no value."}}, "run_times": {"this_property": ["The learned potential PET-OMat, first guess at the structure, which DFT may not use (8 atoms): 9 s on 4 vCPUs (Intel Xeon).", "The learned potential PET-OMat, screening and relaxations of candidate slabs, 5 runs (at most 128 atoms): from 48 s (1 face) to 8.4 min (14 faces) on 16 vCPUs, summing to 13 min.", "r²SCAN single point, 25 runs: from 14 s (40 atoms, 25 k-points, cell with vacuum) to 8.0 min (128 atoms, 64 k-points, cell with vacuum) on 16 vCPUs, summing to 34 min.", "r²SCAN single point, 11 runs: from 6 s (8 atoms, 144 k-points) to 40 s (64 atoms, 10 k-points, cell with vacuum) on 4 vCPUs, summing to 3.1 min.", "r²SCAN relaxation in a fixed cell (32 atoms, 16 k-points, cell with vacuum, 5 steps): 4 s on one H100 GPU.", "r²SCAN relaxation in a fixed cell, 3 runs (cell with vacuum, 5 steps): from 19 s (64 atoms, 8 k-points) to 53 s (96 atoms, 8 k-points) on 16 vCPUs (AMD EPYC), summing to 99 s.", "r²SCAN single point with band energies, 2 runs (cell with vacuum): 42 s (48 atoms, 16 k-points, bands at 38 k-points) and 97 s (96 atoms, 10 k-points, bands at 26 k-points) on 16 vCPUs (AMD EPYC).", "r²SCAN single point with band energies, 2 runs (8 atoms, bands at 1 k-point): 6 s (75 k-points) and 7 s (5×5×5 k-mesh) on 4 vCPUs (AMD EPYC).", "HSE06 single point with band energies (8 atoms, 75 k-points, bands at 1 k-point): 5 s on 16 vCPUs (AMD EPYC).", "HSE06 single point, 2 runs (cell with vacuum): 1.8 min (32 atoms, 9 k-points) and 10 min (64 atoms, 6 k-points) on 16 vCPUs (AMD EPYC).", "Together these used 17 vCPU-hours and 4 s of an H100.", "These runs were for 8 cuts of its faces together."]}}